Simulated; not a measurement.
{"formula": "Ce4AsTe3", "space_group": "I4/mmm", "property": "band gap", "method": {"name": "HSE06, without phonons or spin–orbit coupling", "program": "dft", "known_error": "In our tests HSE06 left no gap in two magnets that are measured to have one of about 1 eV or more."}, "notes": ["The calculation keeps the crystal's symmetry, so it could miss a gap that needs orbitals or charges to order, or atoms to pair.", "The remaining notes are on the crystal's structure and ground state.", "r²SCAN leaves the 4f electron of trivalent Ce at the Fermi level, which can make an insulator a metal. A partly filled 4f shell has several states in r²SCAN, and a calculation can end in one that is up to 0.1 eV per atom above the lowest.", "r²SCAN+rVV10 can give a metal moments that are too large, or that the real one lacks, and can choose the wrong order."], "values": {"band_gap_eV": 0.0}, "structure": {"cell": {"a": 6.332, "c": 12.662}, "sites": [["Ce", "4c", 0, 0.5, 0], ["Ce", "4e", 0, 0, 0.2361], ["As", "2a", 0, 0, 0], ["Te", "2b", 0, 0, 0.5], ["Te", "4d", 0, 0.5, 0.25]], "relaxed_in": "r²SCAN+rVV10", "starting_structure": "a calculated one from the Open Quantum Materials Database"}, "ground_state": {"method": "r²SCAN+rVV10", "program": "dft", "energy_above_hull_meV_per_atom": 28, "band_gap_eV": 0.0, "band_gap_with_spin_orbit_eV": 0.0, "magnetic_order": "ferrimagnetic"}, "notes_on_the_results": {"notes": ["Neither spin has a gap at the Fermi level in HSE06."]}, "run_times": {"this_property": ["HSE06 single point with band energies (8 atoms, 75 k-points, bands at 7 k-points, spin-polarised): 9.1 min on 16 vCPUs (Intel Xeon).", "PBEsol+U single point, 2 runs (8 atoms, 16 k-points, spin-polarised): 26 to 30 s each on 4 vCPUs (Intel Xeon).", "PBEsol+U search for the lowest filling of the orbitals (8 atoms, 16 k-points, spin-polarised, light settings): 45 s on 4 vCPUs (Intel Xeon).", "HSE06 single point with band energies, with its SCF unconverged, 2 runs (8 atoms, 75 k-points, bands at 7 k-points, spin-polarised): 5.3 to 6.2 min each on 16 vCPUs (Intel Xeon).", "Together these used 5.6 vCPU-hours."]}}